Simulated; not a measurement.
{"formula": "Ag2CdSnSeS3", "space_group": "Cm", "property": "point defect", "of": {"defect": "interstitial H"}, "method": {"name": "HSE06 supercell at one k-point, with the atoms held where r²SCAN+rVV10 left them after a search in PBEsol, and corrected for its size", "program": "VASP 6.6.1, with our DFT code for the band gap and the permittivities, and pydefect 0.10.1 for the correction", "known_error": "Hydrogen's levels were 0.09 eV from measured ones on average in eight semiconductors."}, "notes": ["VASP then ran HSE06 on three of the defect's structures and on the perfect cell, with the atoms held. Those are the states that were stable in r²SCAN or might become so, and the hybrid hasn't tested any other charge. The valence-band top is the perfect cell's highest level, moved by r²SCAN's step from its k-point to the true top, and the gap of 1.1 eV is HSE06's by our DFT code. These values leave out spin–orbit coupling, which hardly changes the ground state's gap.", "Only its likeliest places were calculated, so a lower one may have been missed. Only the nearest neighbours are listed, so longer bonds may be left out.", "A shallow level's depth isn't the hybrid's own, since the model takes its mass and permittivity from the study in r²SCAN.", "The remaining notes are on the crystal's structure and ground state.", "r²SCAN+rVV10 puts Cu's and Ag's filled d levels too high, so such a compound's gap is typically 0.6 to 1.1 eV too narrow, and can close."], "caution": "Some of these results are doubtful; see the notes after them.", "values": {"host_band_gap_eV": 1.13, "stable_charges": [1, 0], "transition_levels": [{"charges": "+1/0", "above_valence_band_eV": 1.11, "below_conduction_band_eV": 0.02, "kind": "shallow donor"}]}, "structure": {"cell": {"a": 8.214, "b": 8.092, "c": 7.252, "beta": 124.16}, "sites": [["Ag", "4b", 0, 0.2295, 0], ["Cd", "2a", 0.4849, 0, 0.481], ["Sn", "2a", 0.9853, 0, 0.4856], ["Se", "2a", 0.3576, 0, 0.7452], ["S", "2a", 0.8603, 0, 0.7182], ["S", "4b", 0.3681, 0.261, 0.2417]], "relaxed_in": "r²SCAN+rVV10", "starting_structure": "a calculated one from the Open Quantum Materials Database"}, "ground_state": {"method": "r²SCAN+rVV10", "program": "our DFT code", "energy_above_hull_meV_per_atom": 23, "magnetic_order": "none"}, "notes_on_the_results": {"notes": ["Charges from +1 to −1 were calculated, in a supercell of 48 atoms whose images lie 10.9 Å apart. There, at one mean-value k-point, away from Γ, VASP relaxed 14 defect structures with PBEsol, and then, with r²SCAN+rVV10, the best at each charge that the defect held. A relaxation stops, often at its first step in the second functional, once it is predicted to gain under 4 meV more in the first or 8 meV in the second, and that gain is counted. One that runs out of steps may have up to 50 meV left. The size correction (after Kumagai and Oba) uses a static permittivity of 9.0 to 10.1 by axis, from our DFT code's perturbation theory with r²SCAN. That functional gives this crystal a direct gap of only 0.52 eV, so the permittivity is a rough one, from a coarse k-mesh that avoids the points of high symmetry.", "As the Fermi level rises through the gap, the defect's charge goes from +1 to 0. (+1/0) is shallow: no deeper state of its electron was found, and a hydrogen-like model with a calculated band mass of 0.13 free-electron masses binds it by roughly 0.019 eV. No negative state was found to be stable in the gap (though the crossing (+1/−1) lies only 0.24 eV inside the conduction band).", "Counting from the valence-band top, the study from r²SCAN+rVV10's energies, in the same gap, has (+1/0) shallow, about 0.019 eV from the conduction-band bottom by a hydrogen-like model.", "At a charge of +1, it has 1 S at 1.35 Å, and one Ag atom has moved 0.9 Å away from it."]}, "run_times": {"this_property": ["Our DFT code, r²SCAN single point, 2 runs (8 atoms): 11 s (60 k-points) and 22 s (180 k-points) on 4 vCPUs (AMD EPYC).", "Our DFT code, r²SCAN single point with band energies (8 atoms, 128 k-points, bands at 172 k-points): 14 s on 16 vCPUs (AMD EPYC).", "Our DFT code, r²SCAN single point with band energies, 2 runs (8 atoms): 13 s (100 k-points, bands at 4 k-points) and 18 s (128 k-points, bands at 5 k-points) on 4 vCPUs (AMD EPYC).", "Our DFT code, HSE06 single point with band energies (8 atoms, 75 k-points, bands at 1 k-point): 82 s on 16 vCPUs (AMD EPYC).", "Our DFT code, r²SCAN DFPT permittivity and Born charges with their ground state (8 atoms, 45 k-points): 95 s on 16 vCPUs (AMD EPYC).", "Our DFT code, r²SCAN DFPT Γ-point phonons with their ground state (8 atoms, 45 k-points): 7.3 min on 16 vCPUs (AMD EPYC).", "pydefect, finite-size charge corrections, 20 runs: 2 to 3 s each on 4 vCPUs, summing to 44 s.", "Its runs, timed or not, include those on the perfect crystal, and the semilocal search for the defect's structures."]}}